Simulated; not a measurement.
{"property": "adsorption energy", "adsorbate": "O2", "adsorbate_name": "oxygen", "adsorbate_formula": "O2", "surface": "TiN(111), with a full layer of NH in the places of the next N", "series": ["Adsorption of light diatomic gases on TiN(111), with a full layer of NH in the places of the next N, changing the molecule", "Adsorption of oxidants on TiN(111), with a full layer of NH in the places of the next N, changing the oxidant", "Adsorption of O2 on NHx-ended nitrides, changing the nitride", "Adsorption of O2 on TiN(111), changing how the surface is ended"], "definition": "The energy of the slab with one adsorbate, less those of the relaxed clean slab and the free adsorbate, so that a negative one means binding. It has no zero-point, thermal or spin–orbit term.", "method": "Plane-wave PAW DFT, with a dipole correction and Gaussian smearing of 0.2 eV, extrapolated to none. r²SCAN+rVV10 relaxed the slabs at a cutoff of 570 eV with a shifted 2×2 mesh, and their energies are single points with a shifted 3×3 mesh. rev-vdW-DF2, vdW-DF2 and RPBE each relaxed the lowest structure and its references again, with no search of its own (so a looser form may be lower in it) and with the slab scaled to its own lattice, at 510 eV (570 for vdW-DF2). The free adsorbate is in a box, at Γ with 0.01 eV of smearing. The DFT code's cutoffs are the middle of a smooth edge, and its single points have its search for lower electronic states. The slab's runs have no spin, and that with the adsorbate was tested for a magnetic state.", "slab": "The slab was cut from the bulk crystal, with 7 atomic layers, of which 4 are Ti. The lowest 3 are held at the bulk's places. A held layer of O covers its back. Its cell has 48 Ti, 48 N, 12 H and 12 O, and one adsorbate on one side, which is 1.08 per nm².", "search": "The learned potential PET-MAD with D3 and another learned potential proposed poses from 208 starts and 24 further moves. DFT took a few steps in 7 trials, and went on to relax 2. The search was for the whole molecule, and didn't look for its reactions, whose products may lie much lower. Starts were put in contact, so a barrier may lie between the gas and a structure here.", "known_errors": "This sort of face wasn't checked against measurements. On others r²SCAN+rVV10 mostly bound small adsorbates too strongly, with mean errors of 23% for atoms, radicals and CO on bare metals, 31% for other molecules there and 41% on bare conducting compounds. Against the RPA on its own structures, on Cu, Ru, Mo and TiN, r²SCAN+rVV10 bound molecules more strongly by 0.42 eV on average (44%, in 38 cases), and atoms and radicals by 0.45 eV (12%, in 17). rev-vdW-DF2 did so by 21% and 13%. In 70 random cases, two searches that were at least as thorough as this one differed by over 0.05 eV in five (by up to 1.2 eV, or about 50%), and in a sixth only one of them found a minimum with the molecule whole. So a lower structure is missed in a few per cent or more. In 25 cases, 1.3 to 2 times the area moved the energy by 0.02 eV on average (1%), and 0.19 at most. On ten metallic faces two more held layers moved CO's and O's energies by 0.06 eV on average (2%), and by 0.13 at most.", "notes": ["The full, ordered layer is an idealised ending."], "adsorption_energy_eV": {"r²SCAN+rVV10": -1.85, "rev-vdW-DF2": -1.66, "vdW-DF2": -2.55, "RPBE": -1.55}, "agreement": "The 4 functionals agree on the sign. They span 1.00 eV, or 54% of r²SCAN+rVV10's value.", "in_r²SCAN+rVV10": {"geometry": {"about": "A bond here is a distance within 0.4 Å of the sum of two covalent radii, or 0.3 Å with H.", "binding": "2 of its O are each bonded to 1 Ti of the surface. Within the slab 3 Ti–N bonds opened.", "bonds_to_the_surface": {"adsorbate O to surface Ti (which had 6 N among its neighbours)": {"ang": [1.84, 1.85], "bond_index_ICOBI": [0.92, 0.85]}}, "height_of_its_lowest_O_over_the_outermost_N_ang": 2.52, "its_most_changed_bonds_free_and_adsorbed_ang": {"O–O": [[1.205, 1.468]]}, "largest_move_in_the_slab_but_for_H_ang": {"Ti": 1.92}, "shortest_distance_to_its_periodic_images_ang": 8.88}, "parts_of_the_energy_eV": {"straining_the_slab": 3.26, "straining_the_adsorbate": 1.54, "joining_the_two_in_those_shapes": -6.65}, "rVV10's_term_within_the_whole_eV": 0.0, "bader_charges_e": {"net_on_the_adsorbate's_atoms": -1.15, "at_its_closest_bonds_before_and_after": {"adsorbate O": [0.0, -0.57], "surface Ti (which had 6 N among its neighbours)": [2.0, 2.14]}}, "dipole_of_the_free_adsorbate_debye": 0.0, "work_function_clean_and_covered_eV": [2.49, 4.2], "d_band_centre_of_the_clean_site_from_the_fermi_level_eV": {"Ti": 1.08}, "moments_muB": {"free_adsorbate": 2.0, "clean_slab": 0.0, "slab_with_the_adsorbate": 0.0, "of_which_on_the_adsorbate_by_hirshfeld": 0.0}, "vibrations": {"about": "Harmonic and unscaled. The slab is fixed but for atoms bonded to the adsorbate (unless 6.5 or more times as heavy as their partner), so some modes are partly the slab's. The zero-point change is with all of it fixed. The adsorbed list has only modes with over 12% of their kinetic energy on the adsorbate. Modes against the surface are rough, and those under 100 cm⁻¹ aren't listed.", "free_per_cm": [1627], "adsorbed_per_cm": [933, 670, 550, 310, 193, 126, 117], "change_of_zero_point_energy_on_adsorption_eV": 0.04}, "other_relaxed_structures": [{"binding": "It has become HO2 (with H from the slab, bonded to the surface's Ti). Within the slab 3 Ti–N and 1 N–H bonds opened.", "energy_from_the_same_zero_eV": -1.24}], "structure": {"about": "In Å, from the slab's nearest atom, with z along the outward normal.", "cell_ang": [[10.347, 0.0, 0.0], [-5.174, 8.961, 0.0], [0.0, 0.0, 27.0]], "adsorbate": ["O -0.34 0.67 1.69", "O 0.34 -0.63 1.70"], "nearest_atoms_of_the_slab": ["Ti 0.00 0.00 0.00", "H -1.26 2.16 0.12", "N -0.96 1.65 -0.71", "H -1.29 -2.06 0.13", "H 2.42 0.08 0.14", "N -1.00 -1.54 -0.70", "N 1.83 0.09 -0.70", "H 1.66 -2.90 0.16", "H 1.65 3.01 0.15", "H -3.47 0.06 0.15", "N 1.68 -2.92 -0.86", "N -1.82 0.07 -3.18", "N 0.83 -1.45 -3.17", "N 0.83 1.60 -3.18"]}}, "as_the_other_functionals_relaxed_it": {"rev-vdW-DF2": {"lattice_longer_by_percent": 0.1, "bond_from_its_O_to_Ti_ang": 1.85}, "vdW-DF2": {"lattice_longer_by_percent": 2.5, "bond_from_its_O_to_Ti_ang": 1.88}, "RPBE": {"lattice_longer_by_percent": 1.2, "bond_from_its_O_to_Ti_ang": 1.86}}, "orbital_levels_from_the_vacuum_eV": {"about": "An empty level within 1.2 eV of the vacuum is left out.", "r²SCAN+rVV10": {"free_adsorbate": {"highest_filled": -7.38, "lowest_empty": -3.94}}}, "runs_below": "They are those on the slab with its adsorbate, and any that ran out of memory. The references' had like inputs, and are left out with their warnings. The first steps were stopped after six on purpose, which the DFT code can call a failure.", "run_times": ["relaxations with a learned potential, and not DFT (122 atoms): 15 s on one shared H100.", "search for poses with the learned potential PET-MAD-S 1.6.0 and D3 (122 atoms): 423 s on 16 vCPUs (Intel Xeon).", "r²SCAN+rVV10 first steps from several poses in the DFT code, 2 runs (122 atoms): 1,466 to 1,926 s each on 8 vCPUs (AMD EPYC).", "r²SCAN+rVV10 relaxation (122 atoms): 566 s on 8 vCPUs (Intel Xeon).", "r²SCAN+rVV10 forces at displaced structures, for vibrations, in the DFT code (122 atoms): 1,298 s on 8 vCPUs (AMD EPYC).", "r²SCAN+rVV10 single point (122 atoms): 1,047 s on 16 vCPUs (AMD EPYC).", "r²SCAN+rVV10 single point (122 atoms): 449 s on 8 vCPUs (AMD EPYC).", "rev-vdW-DF2 relaxation (122 atoms): 238 s on 8 vCPUs (AMD EPYC).", "rev-vdW-DF2 single point (122 atoms): 142 s on 8 vCPUs (Intel Xeon).", "vdW-DF2 relaxation (122 atoms): 219 s on 8 vCPUs (AMD EPYC).", "vdW-DF2 single point (122 atoms): 124 s on 8 vCPUs (AMD EPYC).", "RPBE relaxation (122 atoms): 121 s on 8 vCPUs (AMD EPYC).", "RPBE single point (122 atoms): 125 s on 8 vCPUs (AMD EPYC)."]}